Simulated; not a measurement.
{"formula": "MgS", "space_group": "Fm-3m", "property": "the elastic constants, and the bulk, shear and Young's moduli", "method": {"name": "small strains, starting from the crystal as relaxed in LAK", "program": "VASP 6.6.1", "run_in": "LAK", "as_run": ["VASP strained the relaxed crystal, in LAK."], "in_general": "The cell is strained slightly along each independent direction, its atoms are relaxed, and the elastic constants are read from the stresses, in the ground state's own method and magnetic order. The moduli are Hill's means for a dense polycrystal at 0 K. They say how a perfect crystal gives at first, and nothing of when it yields or breaks. Our DFT code, VASP or ABINIT gives the forces and stresses, and our own scripts fit the constants to them. Outside our DFT code they also relax the atoms, and they correct VASP's stress for its cutoff."}, "notes": ["VASP strained the relaxed crystal, in LAK."], "values": {"bulk_modulus_in_GPa": 81, "shear_modulus_in_GPa": 58, "Young's_modulus_in_GPa": 140}, "structure": {"cell": {"a": 5.208}, "sites": [["Mg", "4a", 0, 0, 0], ["S", "4b", 0.5, 0.5, 0.5]], "relaxed_in": "LAK", "starting_structure": "a measured one from the Crystallography Open Database"}, "notes_on_the_results": {"notes": ["Elastic constants in GPa (atoms relaxed under strains of about 1%): C₁₁ = 147, C₁₂ = 48.0, C₄₄ = 64.5.", "A polycrystal, by Hill's mean: bulk modulus 81.0 GPa, shear modulus 58.0 GPa, Young's modulus 140 GPa, Poisson's ratio 0.21."]}, "run_times": {"this_calculation": ["The learned potential PET-OMat, finite-difference Hessian to precondition DFT's relaxation, 2 runs (2 atoms): 1 to 2 s each on 4 vCPUs (AMD EPYC).", "VASP, LAK relaxation in a fixed cell for the elastic constants, 2 runs (2 atoms, 8×8×8 k-mesh, 1 step): 24 to 25 s each on 4 vCPUs (AMD EPYC).", "Together these used 3.5 vCPU-minutes."]}}